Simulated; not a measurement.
{"formula": "Rb2Tl3NpS6", "space_group": "C2/m", "property": "spin–orbit splittings at the band edges", "method": {"name": "r²SCAN with spin–orbit coupling", "program": "dft", "known_error": "In our tests on 11 semiconductors with no atom heavier than tellurium, r²SCAN's split-off energies were typically 5% under the measured ones (in Carrier and Wei, arXiv:cond-mat/0403409), while its gaps are usually too narrow, and its spin splittings have had only one test against measurement (Sakano et al., arXiv:1205.3005)."}, "notes": ["The bands, and so the gap, were made self-consistent with spin–orbit coupling, with no atom moved.", "The crystal has an inversion, which with time reversal keeps every level twofold, so no band's spins are split.", "Coordinates of k are in the reciprocal axes of the conventional cell.", "The remaining notes are on the crystal's structure and ground state.", "Without spin–orbit coupling, a narrow gap in r²SCAN+rVV10 of a compound of Sb, Te, Hg or Tl can be too wide as well as too narrow.", "With spin–orbit coupling a gap in r²SCAN+rVV10 is usually too narrow, so it needn't be nearer the real one than the gap without."], "values": {"r²SCAN_gap_without_the_coupling_eV": 0.74, "r²SCAN_gap_with_the_coupling_eV": 0.54, "valence_top_at": "near k = (0.23, 0, −0.07)", "conduction_bottom_at": "zone-boundary point k = (0.5, 0.5, −0.5)", "valence_spin_splitting_meV": 0, "valence_spin_splitting_coefficient_α_eV_Å": 0, "conduction_spin_splitting_meV": 0, "conduction_spin_splitting_coefficient_α_eV_Å": 0}, "structure": {"cell": {"a": 7.81, "b": 13.528, "c": 7.187, "beta": 110.64}, "sites": [["Rb", "4g", 0, 0.1676, 0], ["Tl", "2c", 0, 0, 0.5], ["Tl", "4h", 0, 0.3413, 0.5], ["Np", "2b", 0, 0.5, 0], ["S", "4i", 0.3107, 0, 0.2269], ["S", "8j", 0.2027, 0.3714, 0.2135]], "relaxed_in": "r²SCAN+rVV10", "starting_structure": "a calculated one from the Alexandria database"}, "ground_state": {"method": "r²SCAN+rVV10", "program": "dft", "energy_above_hull_meV_per_atom": 144, "magnetic_order": "none"}, "notes_on_the_results": {"notes": ["Without the coupling, the conduction edge at the zone-boundary point k = (0.5, 0.5, −0.5) has three levels within 395 meV. With it, the second pair of levels there lies 568 meV higher than the first, and the third 706 meV higher. The closest fit to one threefold level has a split-off energy of 521 meV. That doesn't count as a value, since they may be unrelated f levels of Np.", "Without the coupling, the valence edge isn't a threefold level that lies clear of the other bands, so it gets no split-off energy."]}, "run_times": {"this_property": ["r²SCAN single point, 2 runs (12 atoms): 23 s (30 k-points) and 53 s (120 k-points) on 4 vCPUs (Intel Xeon).", "r²SCAN single point with band energies (12 atoms, 80 k-points, bands at 105 k-points): 20 s on 16 vCPUs (Intel Xeon).", "r²SCAN single point with band energies (12 atoms, 80 k-points, bands at 19 k-points): 47 s on 4 vCPUs (Intel Xeon).", "r²SCAN+SOC single point with band energies (12 atoms, 40 k-points, with a search for the band edges over many further k-points): 6.0 min on 16 vCPUs (Intel Xeon).", "Together these used 1.8 vCPU-hours."]}}